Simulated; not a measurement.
{"formula": "Fe3Al2Si3", "space_group": "P-1", "property": "point defect", "of": {"defect": "As on Si's site", "site": ["Si", "2i", 0.4582, 0.587, 0.6521]}, "method": {"name": "DD-RSH-CAM supercell at one k-point, with the atoms held where r²SCAN left them after a search in PBEsol, and corrected for its size", "program": "VASP 6.6.1, with our DFT code for the band gap and the permittivities, and pydefect 0.10.1 for the correction", "known_error": "Seventeen donors' levels were 0.19 eV from measured ones on average, but the six deeper than 0.1 eV were 0.4 off and the worst 1.7."}, "notes": ["Those differ slightly, which adds to the error of any difference between the runs, and can by itself fail a check.", "Charges from +3 to −1 were calculated, in a supercell of 80 atoms whose images lie 9.9 Å apart. There, at one mean-value k-point, away from Γ, VASP relaxed 15 defect structures with PBEsol, and then, with r²SCAN, the best at each charge that the defect held. A relaxation stops, often at its first step in the second functional, once it is predicted to gain under 4 meV more in the first or 8 meV in the second, and that gain is counted. One that runs out of steps may have up to 50 meV left. The size correction (after Kumagai and Oba) uses a static permittivity of 37 to 49 by axis, from our DFT code's perturbation theory with r²SCAN. That functional gives this crystal a direct gap of only 0.43 eV, so the permittivity is a rough one, from a coarse k-mesh that avoids the points of high symmetry. Of three sites it is on the one that is lowest at a charge of +1, by 0.22 and 0.36 eV in PBEsol. Its other charges were started only there, and on another site its levels may differ.", "The remaining notes are on the crystal's structure and ground state.", "In an intermetallic compound, boride, carbide or silicide of a transition metal, the gap in r²SCAN can be too wide as well as too narrow."], "caution": "Some of these results are doubtful; see the notes after them.", "values": {"host_band_gap_eV": 0.97, "stable_charges": null, "transition_levels": null}, "structure": {"cell": {"a": 4.561, "b": 6.27, "c": 7.392, "alpha": 101.84, "beta": 106.79, "gamma": 100.59}, "sites": [["Fe", "2i", 0.0392, 0.2913, 0.4143], ["Fe", "2i", 0.1345, 0.3181, 0.0569], ["Fe", "2i", 0.3645, 0.028, 0.2328], ["Al", "2i", 0.0505, 0.6443, 0.272], ["Al", "2i", 0.4135, 0.6749, 0.0511], ["Si", "2i", 0.1802, 0.9771, 0.8876], ["Si", "2i", 0.2752, 0.0411, 0.5322], ["Si", "2i", 0.4582, 0.587, 0.6521]], "relaxed_in": "r²SCAN", "starting_structure": "a measured one from the Crystallography Open Database"}, "ground_state": {"method": "r²SCAN", "program": "our DFT code", "energy_above_hull_meV_per_atom": 0, "magnetic_order": "none"}, "notes_on_the_results": {"notes": ["VASP then ran DD-RSH-CAM on two of the defect's structures and on the perfect cell, with the atoms held. Those are the states that were stable in r²SCAN or might become so, and the hybrid hasn't tested any other charge. The valence-band top is the perfect cell's highest level, moved by r²SCAN's step from its k-point to the true top, and the gap of 1.0 eV is DD-RSH-CAM's by our DFT code. DD-RSH-CAM's share of exact exchange falls from 100% at short range to 4% at long range, which is the inverse of the crystal's electronic permittivity, and is half way between at 0.3 Å. Where a band edge is made of d levels whose shell isn't full, DD-RSH-CAM's gap can be far too wide: by 1 to 3 eV in the monoxides from MnO to NiO (Liu et al., 2020, J. Phys.: Condens. Matter 32, 015502). In our tests it is 0.7 eV too wide in TiO₂, whose shell is empty, and in LiCoO₂, whose cobalt has no moment, it is 6.5 eV where HSE06 gives 4.2.", "In a hybrid, at least one of this crystal's defects came out stable throughout the gap with its spin spread over many atoms. So the host's own atoms probably take moments in any cell that has spin, which then lies far too low beside those that were run without it. No charge or level here is settled.", "The defect seems to be neutral at every Fermi level, with no level found in the gap. No positive state was found to be stable in the gap. No negative state was found to be stable in the gap.", "Counting from the valence-band top, the study from r²SCAN's energies, in HSE06's gap of 1.0 eV, has (+1/0) not settled.", "At a charge of 0, with one unpaired electron, it has 5 Fe at 2.29 to 2.51 Å, 1 Si at 2.52 Å and 1 Al at 2.81 Å, where Si had 5 Fe at 2.28 to 2.50 Å, 1 Si at 2.46 Å and 1 Al at 2.77 Å.", "At a charge of 0, DD-RSH-CAM leaves a force of 1.5 eV/Å, net of any in the perfect cell, on an atom, so that state might gain up to some tenths of an eV by relaxing. At a charge of 0 a carrier has a wide orbital, which in so small a cell gains up to 0.09 eV too much by exchange with itself, so it may be bound that much less.", "Not every starting structure settled in the search for a distortion that traps an electron at a charge of +1, so a lower state at a charge of 0 may have been missed.", "In our runs such a defect very seldom keeps an odd electron at every Fermi level, so another stable charge and its level may well have been missed. Only the nearest neighbours are listed, so longer bonds may be left out."]}, "run_times": {"this_property": ["Our DFT code, r²SCAN DFPT permittivity and Born charges with their ground state (16 atoms, 240 k-points, 240-point k-mesh for the density and further k-points of its own for the field's response): 97 s on 16 vCPUs (AMD EPYC).", "Our DFT code, RPA@r²SCAN dielectric matrix at one q-point with its ground state (16 atoms, 4 k-points, 798 empty bands, 150 eV screening cutoff): 12 s on 16 vCPUs (AMD EPYC).", "Our DFT code, DD-RSH-CAM single point (16 atoms, 96 k-points): 6.1 min on 16 vCPUs (Intel Xeon).", "Our DFT code, DD-RSH-CAM's screened stand-in single point with band energies (16 atoms, 96 k-points, bands at 4 k-points): 6.9 min on 16 vCPUs (Intel Xeon).", "Our DFT code, r²SCAN single point (16 atoms, 60 k-points): 6 s on 4 vCPUs (AMD EPYC).", "Our DFT code, HSE06 single point with band energies (16 atoms, 96 k-points, bands at 4 k-points): 4.7 min on 16 vCPUs (Intel Xeon).", "Our DFT code, r²SCAN single point with band energies (16 atoms, 112 k-points, bands at 4 k-points): 5 s on 16 vCPUs (AMD EPYC).", "Our DFT code, r²SCAN DFPT permittivity and Born charges with their ground state (16 atoms, 45 k-points): 81 s on 16 vCPUs (AMD EPYC).", "Our DFT code, r²SCAN DFPT Γ-point phonons with their ground state (16 atoms, 45 k-points): 42 s on 16 vCPUs (Intel Xeon).", "pydefect, finite-size charge corrections, 15 runs: 2 to 3 s each on 4 vCPUs, summing to 32 s.", "Its runs, timed or not, include those on the perfect crystal, and the semilocal search for the defect's structures."]}}